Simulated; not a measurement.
{"formula": "Ca2CoSbO6", "space_group": "P2_1/c", "property": "dielectric response", "method": {"name": "r²SCAN+U (U = 2.3 eV on Co) finite displacements for the vibrations and the Born charges, by forces and Berry phases, and HSE06 perturbation theory for the electronic permittivity, at 0 K, in its magnetic order and averaged over that order's domains", "program": "dft", "known_error": "In our tests of this method on magnetic insulators in which HSE06 gave a value, most of them with a U, the electronic permittivity was typically 5% from the measured one (12 crystals, whose mean errors reached 10%), and the static one typically 7% (15, many measured at room temperature, whose mean errors reached 21%)."}, "notes": ["Perturbation theory here doesn't take r²SCAN with spin, so the electronic permittivity is HSE06's, on the same structure.", "The indices and the reflectance, at normal incidence, hold well below the gap and above the vibrations, and the polarisability is by Clausius and Mossotti's relation. A single permittivity is a mean over directions, and the single index and the reflectance follow from the mean electronic permittivity. The principal indices are listed lowest first, and the birefringence is their spread.", "Tensors have x along a and y in the plane of a and b, and a Born tensor is that of the atom at its site's listed position, with a row for each direction of the field. An element's sites are numbered in the structure's order.", "The listed frequencies are harmonic, at Γ and transverse, with each degenerate set given once. Stability away from Γ wasn't calculated.", "The values leave out spin–orbit coupling.", "The remaining notes are on the crystal's structure and ground state.", "In our tests on oxides, the gap in r²SCAN with a U missed measured ones by 0.5 eV on average, and was about as often too wide as too narrow.", "r²SCAN+U can choose the wrong magnetic order, or give one to a crystal that really has none."], "values": {"static_permittivity": 19.9, "electronic_permittivity": 4.55, "ionic_permittivity": 15.3, "refractive_index": 2.13, "principal_refractive_indices": [2.08, 2.151, 2.165], "birefringence": 0.085, "reflectance_below_the_gap": 0.131, "electronic_polarisability_Å3_per_formula_unit": 15.0, "static_permittivity_tensor": [[21.4, 0, -1.3], [0, 19.7, 0], [-1.3, 0, 18.6]], "electronic_permittivity_tensor": [[4.68, 0, -0.04], [0, 4.63, 0], [-0.04, 0, 4.33]], "born_charges_e": [{"site": "Ca", "mean": 2.42, "tensor": [[2.5, 0.26, -0.05], [0.04, 2.38, -0.02], [-0.01, -0.02, 2.38]]}, {"site": "Co", "mean": 4.01, "tensor": [[4.34, -0.1, -0.59], [-0.74, 4.05, 0.23], [0.26, 0.1, 3.63]]}, {"site": "Sb", "mean": 5.54, "tensor": [[5.57, 1.18, 0.92], [0.09, 5.85, 0.11], [-0.64, -0.33, 5.19]]}, {"site": "O1", "mean": -2.33, "tensor": [[-2.5, 0.57, -0.02], [0.71, -2.69, -0.1], [0.1, -0.07, -1.8]]}, {"site": "O2", "mean": -2.53, "tensor": [[-2.96, -1.06, 0.04], [-1.11, -2.86, -0.02], [0.07, -0.04, -1.77]]}, {"site": "O3", "mean": -2.33, "tensor": [[-1.99, -0.03, -0.14], [0.15, -1.78, -0.07], [0.02, 0.05, -3.22]]}], "infrared_active_frequencies_cm-1": [113, 129, 151, 162, 175, 181, 184, 209, 216, 220, 238, 248, 255, 277, 282, 283, 304, 308, 313, 337, 365, 367, 373, 387, 429, 434, 488, 564, 568, 610, 621, 632, 637], "permittivity_that_each_adds": [0.14, 0.57, 0.65, 0.32, 0.28, 0.01, 2.18, 0.14, 0.55, 0.1, 2.11, 0.0, 1.74, 0.49, 0.02, 1.0, 0.0, 1.51, 0.02, 0.18, 0.01, 0.67, 0.88, 0.58, 0.07, 0.05, 0.06, 0.28, 0.06, 0.0, 0.32, 0.12, 0.2], "other_optical_frequencies_cm-1": [167, 177, 179, 195, 202, 211, 227, 248, 257, 269, 309, 324, 356, 377, 413, 441, 447, 449, 468, 484, 540, 683, 704, 720], "highest_polar_longitudinal_frequency_cm-1": 738}, "structure": {"cell": {"a": 5.37, "b": 5.547, "c": 9.397, "beta": 124.2}, "sites": [["Ca", "4e", 0.235, 0.0523, 0.749], ["Co", "2a", 0, 0, 0], ["Sb", "2d", 0.5, 0, 0.5], ["O", "4e", 0.1583, 0.2009, 0.4518], ["O", "4e", 0.2465, 0.7035, 0.4534], ["O", "4e", 0.3462, 0.0274, 0.2544]], "relaxed_in": "r²SCAN+U (U = 2.3 eV on Co)", "starting_structure": "a calculated one from the Alexandria database"}, "ground_state": {"method": "r²SCAN+U", "program": "dft", "energy_above_hull_meV_per_atom": 39, "magnetic_order": "antiferromagnetic", "kind_of_order_is_decided_in_this_method": false}, "notes_on_the_results": {"notes": ["Of the 15.3 that the ions add to the mean permittivity, 2.18 comes from the vibration at 184 cm⁻¹ (kinetic energy 50% Ca and 34% O), 2.11 from that at 238 cm⁻¹ (51% Co, 34% O and 10% Ca) and 1.74 from that at 255 cm⁻¹ (63% Co and 29% O). The lowest vibration that adds 0.1 or more is at 113 cm⁻¹ (42% Sb, 27% O and 26% Ca), and adds 0.14. The polar vibrations' mean frequency, weighted by what each adds and taken over inverse squares, is 228 cm⁻¹.", "The lowest optical vibration's kinetic energy is 42% Sb, 27% O and 26% Ca, and the highest one's 100% O.", "The structure's symmetry forbids piezoelectricity.", "A comparison in PBEsol, with a U of 3.32 eV on Co, on the crystal relaxed again, gave no result. One of its runs stopped before its end. That relaxation, and any run in PBEsol with phonons or Berry phases, count in this record's times, but not in its values."]}, "run_times": {"this_property": ["r²SCAN+U finite-difference Γ-point phonons with their ground state (40 atoms, 32 k-points, spin-polarised): 47 min on 16 vCPUs (AMD EPYC).", "r²SCAN+U single point with Berry-phase polarisation, 61 runs (40 atoms, 4×4×4 k-mesh, spin-polarised): 43 s to 4.9 min each on 16 vCPUs, summing to 2.1 h.", "HSE06 single point (40 atoms, 12 k-points, spin-polarised): 18 min on 16 vCPUs (AMD EPYC).", "HSE06 DFPT permittivity and Born charges with their ground state (40 atoms, 12 k-points, further k-points of its own for the field's response, spin-polarised): 20 min on 32 vCPUs (AMD EPYC).", "PBEsol+U single point, 3 runs (40 atoms, spin-polarised): from 17 s (24 k-points) to 66 s (90 k-points) on 16 vCPUs (AMD EPYC), summing to 1.7 min.", "PBEsol+U search for the lowest filling of the orbitals (40 atoms, 8 k-points, spin-polarised, light settings): 3.1 min on 4 vCPUs (AMD EPYC).", "PBEsol+U relaxation (40 atoms, 24 k-points, spin-polarised, 7 steps): 30 s on 16 vCPUs (AMD EPYC).", "PBEsol+U single point with band energies, 2 runs (40 atoms, 90 k-points, spin-polarised): 25 s (bands at 14 k-points) and 98 s (bands at 70 k-points) on 16 vCPUs (AMD EPYC).", "PBEsol+U DFPT Γ-point phonons, permittivity and Born charges with their ground state, unfinished (40 atoms, 48 k-points, spin-polarised): 10 h on 16 vCPUs (Intel Xeon).", "Together these used 223 vCPU-hours."]}}